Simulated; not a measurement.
{"formula": "Ba2Ag4Ga3Al", "space_group": "P-4m2", "property": "Bader charges", "method": {"name": "r²SCAN, with Bader's analysis of the density", "program": "our DFT code", "known_error": "In our tests on over 100 crystals, our DFT code's and VASP's mean charges of an element differed by 0.01 e in the median, and by about 0.3 e at most, in perchlorates, where our DFT code's match a calculation with all the electrons."}, "notes": ["Sites are numbered by element in the order of the structure's list, and are given only where an element's atoms differ by 0.05 e or more.", "A Bader charge is not an oxidation state: in a salt it's usually smaller, and in an alloy it also counts how the atoms share the space.", "Our own script averages the atoms' charges, and gives any maximum of the density on a bond between two like atoms of a non-metal or metalloid to those atoms.", "Electrons between the atoms, as in an electride, count as an atom's unless the density has a maximum there."], "values": {"mean_charges_e": {"Ba": 1.27, "Ag": -0.76, "Ga": -0.08, "Al": 0.73}, "charges_of_unlike_sites_e": {"Ag1": -0.5, "Ag2": -0.5, "Ag3": -1.01}, "mean_basin_volumes_Å3": {"Ba": 26.7, "Ag": 25.4, "Ga": 21.1, "Al": 16.8}}, "structure": {"cell": {"a": 4.613, "c": 11.038}, "sites": [["Ba", "2g", 0, 0.5, 0.2491], ["Ag", "1a", 0, 0, 0], ["Ag", "1b", 0.5, 0.5, 0], ["Ag", "2g", 0, 0.5, 0.6264], ["Ga", "1c", 0.5, 0.5, 0.5], ["Ga", "2g", 0, 0.5, 0.8793], ["Al", "1d", 0, 0, 0.5]], "relaxed_in": "r²SCAN", "starting_structure": "a calculated one from the Alexandria database"}, "ground_state": {"method": "r²SCAN", "program": "our DFT code", "energy_above_hull_meV_per_atom": 76, "magnetic_order": "none"}, "run_times": {"this_property": ["Our DFT code, r²SCAN single point with Bader charges (10 atoms, 384 k-points): 48 s on 4 vCPUs (AMD EPYC)."]}}